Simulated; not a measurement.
{"material": "amorphous SiO₂/largely crystalline HfO₂ with an oxide layer of 50% Al and 50% Sn", "family": "dipole layers between amorphous silica and largely crystalline hafnia", "design": {"dopant": "Al", "codopant": "Sn", "share": 50}, "added_cations_1e14_per_cm2": {"Al": 3.63, "Sn": 3.63}, "method": "Learned potentials made this structure. NEP89 quenched the two films, and PET-MAD relaxed them, and then, with every mass set to 25 u, melted the middle of the stack at 5000 K, held it at 3200 K for 4.5 ps, cooled it to 1400 K in 9 ps and then to 100 K, and relaxed it. r²SCAN at 500 eV (PAW, Γ point, dipole correction) then relaxed it for up to 12 steps, towards 0.12 eV/Å. Atoms tagged 0 stayed where the potentials put them, and those tagged 2 moved as one body. The undoped stacks' and crystalline oxides' values were calculated beforehand in the DFT code, with the same PAW files. A threshold shift is the vacuum step of a blank, which is the same stack with a layer of HfO₂, less this stack's.", "check_against_measurements": "This method missed its check: for six elements, differences between mean shifts were 0.32 V off, where 0.25 was allowed and predicting no change gives 0.44. That supports a large change's direction, and not its size. The other quantities are unchecked. Measured with Al alone, in other stacks: +40 mV for each 10¹⁴/cm² (Suarez-Segovia et al., IEEE Electron Device Letters), and +0.12 V for 0.56 nm of its oxide (Zheng et al., IEEE Transactions on Electron Devices, 2022). No measured shift was compared for Sn.", "limits": "There is no silicon channel, gate metal or fixed charge, and the layer was put at the interface by hand. The potentials have no explicit long-range electrostatics. PET-MAD's energies favour large dipoles more than r²SCAN's do, so it probably exaggerates differences between layers. The slab's free faces can set its gap. The melt's height is fixed by an assumed volume for each oxide, which the added thickness mostly repeats.", "note": "This is one small glass. Its step scatters from glass to glass by 0.6 to 1.2 V, depending on the layer, so only the mean of many is a prediction. A state's shares are as the DFT code divides it among the atoms, and another division would give other shares.", "zero_of_the_shifts": "The blank only adds HfO₂ to HfO₂, which should shift nothing, yet its vacuum step lies 0.26 ± 0.05 V from that of the stack with no layer, for an unknown cause. So the zero of these shifts is unsure by about that much, and those from the blank were mostly more negative than the measured ones.", "threshold_shift_of_all_cells_V": {"mean": 0.034, "standard_error": 0.079, "cells": 118, "mean_from_the_stack_with_no_layer": 0.298}, "r2SCAN": {"vacuum_step_hafnia_less_silica_eV": -2.011, "slab_gap_eV": 3.341, "highest_filled_state_shares": {"O": 0.95, "Si": 0.01, "Hf": 0.03, "Sn": 0.0, "Al": 0.0}, "lowest_empty_state_shares": {"O": 0.56, "Si": 0.0, "Hf": 0.13, "Sn": 0.29, "Al": 0.02}, "threshold_shift_V": 0.419, "largest_force_left_eV_per_angstrom": 0.113, "dopants": {"Al": {"effective_coordination_number": 3.88, "oxygen_bond_angstrom": 1.766, "share_of_its_oxygens_on_Si": 0.29, "share_of_its_oxygens_on_Hf": 0.64}, "Sn": {"effective_coordination_number": 5.07, "oxygen_bond_angstrom": 2.048, "share_of_its_oxygens_on_Si": 0.11, "share_of_its_oxygens_on_Hf": 0.78}}, "Si_O_Si_bridges": 45, "oxygens_on_one_Si": 6, "O_O_bonds": 0}, "structure_from_the_learned_potentials": {"cell_angstrom": [10.5, 10.5, 29.0], "elements": "O O O Si O O Si O O Si Si Si O O Si Si O Si O Si O Si Si Si O O Si O Si O O O Si Si O O Si O O Si O O Si O O O O O O O O O O Si O Si Si O O Si O O O O O O O O Si O O O O O O O Hf Hf Hf Hf Hf Hf O Hf O Hf O O O O Hf O Hf O O O Hf O O Hf O O O O O O Hf Hf O O O O Hf Hf O O O O O O O O O O Hf O O O O O Hf Hf Hf Hf O Hf O Hf O O O O O Hf O O O Sn Sn O Al Sn O O Al O O Sn Al O Al O O O O O", "tags": "1001000010000011101111011111001000101000010000101111001100011000011101012112222121111112122211222211221111112121212121112122212122112222121212211111111111111111111111", "positions_angstrom": [[0.704, 10.197, 12.98], [1.394, 6.51, 7.477], [8.62, 4.161, 5.22], [0.715, 6.391, 10.97], [8.257, 10.079, 8.76], [5.277, 7.773, 5.692], [3.845, 8.242, 6.26], [9.301, 0.424, 6.658], [5.091, 8.348, 10.211], [4.896, 7.31, 8.97], [1.675, 0.043, 8.846], [8.517, 4.153, 8.348], [9.757, 8.275, 7.391], [2.667, 0.768, 7.809], [8.431, 10.045, 10.354], [7.145, 2.289, 11.027], [5.906, 2.478, 12.042], [6.628, 7.547, 6.546], [4.51, 5.892, 9.667], [4.152, 0.243, 13.515], [4.144, 2.14, 10.07], [7.805, 7.667, 12.16], [4.367, 3.67, 6.263], [4.928, 8.203, 11.835], [9.945, 10.265, 10.795], [10.261, 5.145, 11.403], [8.692, 4.881, 11.196], [5.629, 9.902, 17.597], [2.022, 5.938, 6.095], [6.277, 7.185, 8.113], [8.032, 8.549, 10.833], [3.202, 4.806, 6.128], [3.911, 0.792, 6.798], [8.727, 9.536, 7.309], [6.572, 2.634, 9.525], [3.847, 7.892, 7.864], [0.693, 0.491, 11.537], [3.892, 2.138, 5.84], [4.679, 3.568, 7.852], [0.535, 7.675, 8.198], [0.061, 2.708, 6.389], [7.773, 9.688, 15.364], [7.195, 4.681, 5.89], [7.486, 8.92, 6.478], [1.434, 8.998, 8.442], [0.747, 5.16, 5.378], [8.886, 8.188, 13.28], [3.81, 9.864, 6.017], [0.089, 7.086, 9.635], [7.542, 0.723, 11.009], [6.31, 7.973, 12.665], [3.637, 1.595, 12.713], [7.202, 4.192, 7.428], [10.064, 4.243, 6.04], [7.89, 6.067, 11.956], [3.666, 5.627, 11.051], [5.148, 2.332, 8.78], [7.341, 6.294, 5.829], [0.371, 0.977, 8.644], [4.334, 2.597, 11.636], [1.922, 0.213, 10.466], [2.702, 7.331, 5.505], [9.688, 4.899, 7.491], [8.979, 2.593, 8.464], [5.714, 4.137, 5.412], [2.131, 5.724, 10.612], [3.921, 4.172, 11.721], [8.285, 5.029, 9.646], [9.943, 1.676, 7.513], [4.035, 6.855, 12.07], [5.21, 1.019, 7.794], [4.407, 9.62, 12.367], [10.0, 0.91, 23.78], [0.453, 0.745, 15.885], [3.072, 9.866, 20.09], [1.25, 3.303, 21.764], [3.003, 4.721, 22.245], [1.25, 2.058, 23.352], [8.256, 7.303, 23.355], [2.986, 6.182, 17.729], [6.502, 4.722, 22.245], [6.509, 5.909, 17.617], [3.012, 4.586, 20.229], [8.47, 8.582, 19.696], [9.37, 3.37, 15.467], [5.191, 1.382, 16.884], [7.054, 1.892, 16.067], [8.262, 8.552, 21.773], [5.46, 0.562, 14.488], [1.252, 5.831, 21.965], [10.003, 9.967, 22.258], [1.254, 8.552, 21.772], [1.389, 3.514, 19.571], [8.182, 4.23, 17.939], [10.006, 8.599, 23.734], [3.002, 8.601, 23.728], [8.252, 2.056, 23.35], [3.0, 3.353, 23.72], [8.59, 9.47, 17.862], [1.993, 9.5, 16.003], [10.001, 3.352, 23.725], [4.751, 0.582, 21.961], [5.125, 7.327, 18.231], [3.158, 0.56, 16.855], [0.676, 2.291, 18.068], [1.186, 5.242, 18.623], [4.759, 8.889, 19.343], [2.286, 2.419, 16.564], [4.754, 5.835, 21.957], [4.65, 4.942, 17.995], [6.499, 3.352, 23.716], [9.796, 4.219, 20.042], [3.0, 9.969, 22.254], [7.949, 3.084, 19.596], [3.007, 6.158, 23.773], [6.468, 4.458, 20.109], [8.254, 0.579, 21.966], [0.963, 9.629, 17.892], [10.249, 7.404, 19.642], [3.037, 2.705, 18.612], [3.001, 0.912, 23.776], [7.283, 7.46, 16.468], [1.249, 0.58, 21.967], [4.749, 3.309, 21.762], [6.501, 9.97, 22.253], [6.725, 4.865, 15.974], [6.503, 6.159, 23.772], [9.89, 6.222, 16.74], [8.257, 3.303, 21.764], [8.254, 5.832, 21.961], [9.058, 7.528, 15.32], [4.66, 3.62, 19.504], [4.75, 2.058, 23.346], [4.755, 7.305, 23.351], [10.002, 6.157, 23.777], [10.003, 4.718, 22.25], [2.778, 7.434, 19.293], [1.253, 7.304, 23.356], [4.147, 2.81, 16.12], [6.504, 8.601, 23.725], [8.704, 1.508, 18.832], [4.753, 8.557, 21.769], [6.499, 0.912, 23.774], [1.347, 8.743, 19.678], [2.992, 10.107, 14.425], [0.314, 8.533, 15.044], [1.292, 3.005, 14.762], [0.332, 4.781, 15.404], [10.367, 1.742, 14.07], [10.03, 9.868, 20.157], [0.192, 8.558, 13.233], [10.049, 0.56, 17.775], [2.086, 4.771, 16.376], [0.891, 7.483, 12.117], [7.792, 3.533, 16.207], [2.731, 7.735, 16.539], [0.478, 1.981, 12.125], [9.708, 5.758, 18.658], [7.258, 0.708, 14.671], [6.559, 9.39, 20.098], [7.1, 9.187, 16.875], [5.928, 2.26, 18.64], [9.853, 6.028, 14.255], [8.27, 3.35, 11.536], [8.53, 1.274, 13.671], [7.903, 6.718, 18.979]]}, "structure_after_r2SCAN": {"cell_angstrom": [10.5, 10.5, 29.0], "elements": "O O O Si O O Si O O Si Si Si O O Si Si O Si O Si O Si Si Si O O Si O Si O O O Si Si O O Si O O Si O O Si O O O O O O O O O O Si O Si Si O O Si O O O O O O O O Si O O O O O O O Hf Hf Hf Hf Hf Hf O Hf O Hf O O O O Hf O Hf O O O Hf O O Hf O O O O O O Hf Hf O O O O Hf Hf O O O O O O O O O O Hf O O O O O Hf Hf Hf Hf O Hf O Hf O O O O O Hf O O O Sn Sn O Al Sn O O Al O O Sn Al O Al O O O O O", "tags": "1001000010000011101111011111001000101000010000101111001100011000011101012112222121111112122211222211221111112121212121112122212122112222121212211111111111111111111111", "positions_angstrom": [[0.594, 10.148, 12.971], [1.394, 6.51, 7.477], [8.62, 4.161, 5.22], [0.684, 6.343, 10.952], [8.257, 10.079, 8.76], [5.277, 7.773, 5.692], [3.845, 8.242, 6.26], [9.301, 0.424, 6.658], [5.06, 8.34, 10.214], [4.896, 7.31, 8.97], [1.675, 0.043, 8.846], [8.517, 4.153, 8.348], [9.757, 8.275, 7.391], [2.667, 0.768, 7.809], [8.396, 9.98, 10.342], [7.118, 2.237, 11.04], [5.866, 2.367, 12.052], [6.628, 7.547, 6.546], [4.48, 5.891, 9.655], [4.016, 0.185, 13.479], [4.126, 2.12, 10.054], [7.697, 7.607, 12.105], [4.367, 3.67, 6.263], [4.849, 8.166, 11.822], [9.932, 10.085, 10.766], [10.184, 5.138, 11.394], [8.618, 4.848, 11.198], [5.494, 9.65, 17.467], [2.022, 5.938, 6.095], [6.277, 7.185, 8.113], [7.933, 8.49, 10.786], [3.202, 4.806, 6.128], [3.911, 0.792, 6.798], [8.727, 9.536, 7.309], [6.561, 2.614, 9.544], [3.847, 7.892, 7.864], [0.62, 0.422, 11.493], [3.892, 2.138, 5.84], [4.679, 3.568, 7.852], [0.535, 7.675, 8.198], [0.061, 2.708, 6.389], [7.608, 9.469, 15.24], [7.195, 4.681, 5.89], [7.486, 8.92, 6.478], [1.434, 8.998, 8.442], [0.747, 5.16, 5.378], [8.828, 8.051, 13.203], [3.81, 9.864, 6.017], [0.084, 7.063, 9.624], [7.558, 0.684, 11.006], [6.232, 7.961, 12.659], [3.564, 1.558, 12.688], [7.202, 4.192, 7.428], [10.064, 4.243, 6.04], [7.743, 6.005, 11.926], [3.632, 5.582, 11.024], [5.148, 2.332, 8.78], [7.341, 6.294, 5.829], [0.371, 0.977, 8.644], [4.306, 2.553, 11.626], [1.89, 0.187, 10.474], [2.702, 7.331, 5.505], [9.688, 4.899, 7.491], [8.979, 2.593, 8.464], [5.714, 4.137, 5.412], [2.085, 5.63, 10.613], [3.934, 4.139, 11.703], [8.243, 5.007, 9.647], [9.943, 1.676, 7.513], [3.97, 6.814, 12.049], [5.21, 1.019, 7.794], [4.272, 9.559, 12.345], [9.854, 0.682, 23.646], [0.305, 0.533, 15.825], [2.918, 9.639, 19.966], [1.105, 3.076, 21.63], [2.857, 4.493, 22.111], [1.105, 1.83, 23.218], [8.11, 7.075, 23.221], [2.87, 5.948, 17.594], [6.357, 4.494, 22.11], [6.392, 5.662, 17.487], [2.875, 4.372, 20.103], [8.317, 8.352, 19.562], [9.273, 3.168, 15.356], [5.086, 1.132, 16.763], [6.972, 1.674, 16.003], [8.116, 8.324, 21.638], [5.329, 0.416, 14.467], [1.106, 5.603, 21.83], [9.857, 9.739, 22.124], [1.108, 8.325, 21.638], [1.246, 3.303, 19.455], [8.062, 3.995, 17.814], [9.86, 8.371, 23.6], [2.856, 8.373, 23.594], [8.106, 1.828, 23.216], [2.854, 3.126, 23.586], [8.449, 9.223, 17.723], [1.875, 9.299, 15.929], [9.855, 3.124, 23.591], [4.605, 0.355, 21.827], [5.016, 7.1, 18.091], [3.031, 0.318, 16.854], [0.532, 2.037, 17.999], [1.056, 5.032, 18.503], [4.603, 8.644, 19.205], [2.166, 2.156, 16.485], [4.608, 5.607, 21.823], [4.526, 4.714, 17.867], [6.354, 3.124, 23.582], [9.654, 4.008, 19.922], [2.854, 9.741, 22.12], [7.78, 2.854, 19.465], [2.861, 5.93, 23.639], [6.323, 4.255, 19.975], [8.108, 0.351, 21.832], [0.816, 9.385, 17.78], [10.108, 7.174, 19.531], [2.888, 2.514, 18.49], [2.856, 0.685, 23.642], [7.184, 7.208, 16.343], [1.104, 0.353, 21.833], [4.603, 3.081, 21.627], [6.356, 9.742, 22.119], [6.606, 4.624, 15.852], [6.358, 5.931, 23.638], [9.792, 5.998, 16.623], [8.112, 3.076, 21.63], [8.108, 5.604, 21.827], [8.968, 7.297, 15.216], [4.519, 3.402, 19.377], [4.604, 1.831, 23.212], [4.609, 7.077, 23.217], [9.857, 5.929, 23.643], [9.858, 4.49, 22.115], [2.674, 7.208, 19.174], [1.108, 7.076, 23.222], [4.022, 2.543, 16.019], [6.359, 8.373, 23.591], [8.558, 1.26, 18.76], [4.607, 8.329, 21.635], [6.354, 0.684, 23.64], [1.217, 8.49, 19.556], [2.83, 10.082, 14.383], [0.201, 8.356, 14.969], [1.195, 2.772, 14.676], [0.248, 4.551, 15.28], [10.249, 1.534, 13.998], [9.888, 9.642, 20.015], [0.096, 8.486, 13.173], [9.905, 0.321, 17.709], [1.98, 4.553, 16.267], [0.881, 7.429, 12.106], [7.689, 3.311, 16.083], [2.617, 7.532, 16.432], [0.31, 1.898, 12.054], [9.58, 5.532, 18.535], [7.139, 0.512, 14.595], [6.409, 9.148, 19.967], [6.947, 8.927, 16.731], [5.798, 2.032, 18.548], [9.761, 5.807, 14.147], [8.209, 3.323, 11.565], [8.411, 1.081, 13.611], [7.779, 6.487, 18.855]]}, "run_times": ["melt and quench of 2 cells with the learned potential PET-MAD, 64 runs (166 atoms): 2,218 to 4,771 s each on 4 vCPUs (AMD EPYC, Intel Xeon).", "r²SCAN relaxation, 128 runs (166 atoms): 93 to 1,556 s each on 16 vCPUs (AMD EPYC, Intel Xeon).", "HSE06 single point, 4 runs (166 atoms): 420 to 564 s each on 16 vCPUs (AMD EPYC)."]}